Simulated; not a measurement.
{"property": "adsorption energy", "adsorbate": "N2O", "adsorbate_name": "nitrous oxide", "adsorbate_formula": "N2O", "surface": "bare bixbyite In₂O₃(111)", "series": ["Adsorption of oxidants on bare bixbyite In₂O₃(111), changing the oxidant", "Adsorption of N2O on bare oxides, changing the oxide", "Adsorption of N2O on bixbyite In₂O₃(111), changing how the surface is ended"], "definition": "The energy of the slab with one adsorbate, less those of the relaxed clean slab and the free adsorbate, so that a negative one means binding. It has no zero-point, thermal or spin–orbit term.", "method": "Plane-wave PAW DFT, with a dipole correction and Gaussian smearing of 0.01 eV, extrapolated to none. r²SCAN+rVV10 relaxed the slabs at a cutoff of 570 eV with the Γ point. rev-vdW-DF2, RPBE-D3, HSE06-D3 and ωB97M-V are self-consistent single points on those structures, at 510 eV (570 for ωB97M-V). D3 is the dftd3 library's, with zero damping for RPBE and Becke–Johnson damping for HSE06. The free adsorbate is in a box, at Γ. The DFT code's cutoffs are the middle of a smooth edge, and its single points have its search for lower electronic states. The slab's runs have no spin, and that with the adsorbate was tested for a magnetic state.", "slab": "The slab was cut from the bulk crystal, with 3 trilayers, of which the lowest is held. Its back is bare and relaxed. Its cell has 72 O and 48 In, and one adsorbate on one side, which is 0.56 per nm².", "search": "The learned potential PET-MAD with D3 proposed poses from 80 starts and 24 further moves. DFT took a few steps in 10 trials, and went on to relax 5. The search was for the whole molecule, and didn't look for its reactions, whose products may lie much lower. Starts were put in contact, so a barrier may lie between the gas and a structure here.", "known_errors": "Against 25 measured energies of small molecules on bare MgO, TiO₂ and ZnO, r²SCAN+rVV10 passed our check. It missed them by 0.12 eV on average (20% of their mean), always binding too strongly, and changes between like cases by 0.08 eV (23%). The other methods' errors in the energies were 9% in rev-vdW-DF2, 17% in RPBE-D3, 24% in HSE06-D3 and 19% in ωB97M-V. In 76 adsorptions of molecules on silicon and, less often, its oxide and nitride, mostly weak ones, the mean differences from our values corrected to CCSD(T) were 8% (0.05 eV) for r²SCAN+rVV10, 10% for rev-vdW-DF2, 12% for ωB97M-V, 15% for RPBE-D3 and 17% for HSE06-D3. In 70 random cases, two searches that were at least as thorough as this one differed by over 0.05 eV in five (by up to 1.2 eV, or about 50%), and in a sixth only one of them found a minimum with the molecule whole. So a lower structure is missed in a few per cent or more. In 25 cases, 1.3 to 2 times the area moved the energy by 0.02 eV on average (1%), and 0.19 at most. In 27 cases on nine crystalline faces, a slab half as thick again moved it by 0.01 eV on average (1%) and 0.08 at most, but on rutile TiO₂(110) the thickness moved it by up to 0.3 eV (12%).", "adsorption_energy_eV": {"r²SCAN+rVV10": -0.48, "rev-vdW-DF2": -0.34, "RPBE-D3": -0.34, "HSE06-D3": -0.44, "ωB97M-V": -0.54}, "agreement": "The 5 functionals agree on the sign. They span 0.20 eV, or 42% of r²SCAN+rVV10's value.", "in_r²SCAN+rVV10": {"geometry": {"about": "A bond here is a distance within 0.4 Å of the sum of two covalent radii, or 0.3 Å with H.", "binding": "No atom of it is within bonding distance of the surface, and it has no ordinary hydrogen bond.", "pair_that_comes_nearest_to_a_bond_ang": {"adsorbate O to surface In": 2.81}, "height_of_its_lowest_O_over_the_outermost_O_ang": 1.04, "its_most_changed_bonds_free_and_adsorbed_ang": {"N–O": [[1.179, 1.194]], "N–N": [[1.126, 1.119]]}, "largest_move_in_the_slab_but_for_H_ang": {"In": 0.04}, "shortest_distance_to_its_periodic_images_ang": 12.86}, "parts_of_the_energy_eV": {"straining_the_slab": 0.02, "straining_the_adsorbate": 0.01, "joining_the_two_in_those_shapes": -0.51}, "rVV10's_term_within_the_whole_eV": -0.16, "bader_charges_e": {"net_on_the_adsorbate's_atoms": -0.01}, "dipole_of_the_free_adsorbate_debye": 0.12, "shift_of_the_vacuum_level_on_adsorption_eV": -0.12, "vibrations": {"about": "Harmonic and unscaled. The slab is fixed. Modes against the surface are rough, and those under 100 cm⁻¹ aren't listed.", "free_per_cm": [2343, 1338, 617, 616], "adsorbed_per_cm": [2353, 1294, 593, 578, 130], "change_of_zero_point_energy_on_adsorption_eV": 0.02}, "other_relaxed_structures": [{"binding": "Its O is bonded to 1 In of the surface; 1 of its N is bonded to 1 O of the surface.", "closest_bonds": ["adsorbate O (which had bonds to 1 N) to surface In (which had bonds to 5 O), 2.15 Å", "adsorbate N (which had bonds to 1 N) to surface O (which had bonds to 3 In), 1.52 Å"], "energy_from_the_same_zero_eV": 0.28}], "structure": {"about": "In Å, from the slab's nearest atom, with z along the outward normal.", "cell_ang": [[14.324, 0.0, 0.0], [-7.162, 12.405, 0.0], [0.0, 0.0, 25.0]], "adsorbate": ["N 2.01 0.65 3.83", "N 1.25 1.05 3.11", "O 0.43 1.47 2.35"], "nearest_atoms_of_the_slab": ["In 0.00 0.00 0.00", "O 3.29 2.32 1.32", "O 1.73 -0.88 0.82", "O 1.41 1.56 -0.56", "In 1.79 3.47 0.35", "O -1.74 1.15 -0.09", "In 3.27 0.48 0.19", "O -0.22 3.97 -0.29", "In -2.21 3.37 0.21", "O 4.82 -0.81 0.94"]}}, "orbital_levels_from_the_vacuum_eV": {"about": "A thin slab's edges differ from a thick crystal's, and may be those of either face. An empty level within 1.2 eV of the vacuum is left out.", "r²SCAN+rVV10": {"clean_slab_over_the_whole_zone": {"highest_filled": -6.5, "lowest_empty": -5.09}, "free_adsorbate": {"highest_filled": -8.64, "lowest_empty": -1.22}, "with_the_adsorbate_on_the_mesh": {"highest_filled": -6.39, "lowest_empty": -4.96, "shares_of_those_on_the_adsorbate": [0.0, 0.01]}}, "HSE06": {"clean_slab_over_the_whole_zone": {"highest_filled": -7.18, "lowest_empty": -4.79}, "free_adsorbate": {"highest_filled": -9.42}, "with_the_adsorbate_on_the_mesh": {"highest_filled": -7.06, "lowest_empty": -4.66, "shares_of_those_on_the_adsorbate": [0.0, 0.01]}}}, "runs_below": "They are those on the slab with its adsorbate, and any that ran out of memory. The references' had like inputs, and are left out with their warnings. The first steps were stopped after six on purpose, which the DFT code can call a failure.", "run_times": ["search for poses with the learned potential PET-MAD-S 1.6.0 and D3 (123 atoms): 1,383 s on 16 vCPUs (AMD EPYC).", "r²SCAN+rVV10 first steps from several poses in the DFT code, 3 runs (123 atoms): 155 to 344 s each on 8 vCPUs (AMD EPYC).", "r²SCAN+rVV10 relaxation, 5 runs (123 atoms): 62 to 381 s each on 8 vCPUs (AMD EPYC, Intel Xeon).", "r²SCAN+rVV10 forces at displaced structures, for vibrations, in the DFT code (123 atoms): 1,001 s on 8 vCPUs (Intel Xeon).", "r²SCAN+rVV10 single point, 3 runs (123 atoms): 139 to 430 s each on 8 vCPUs (AMD EPYC, Intel Xeon).", "rev-vdW-DF2 and RPBE single points (123 atoms): 172 s on 8 vCPUs (Intel Xeon).", "HSE06 single point (123 atoms): 536 s on 8 vCPUs (Intel Xeon).", "ωB97M-V single point (123 atoms): 3,059 s on 8 vCPUs (Intel Xeon)."]}